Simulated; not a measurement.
{"formula": "RbUO2(NO3)3", "space_group": "R-3c", "property": "electronic permittivity and Born charges", "method": {"name": "HSE06 perturbation theory, with the ions held, on the structure from r²SCAN", "program": "dft", "known_error": "In our tests of HSE06 on 19 crystals without moments, the electronic permittivity was typically 2% from the measured one, and at worst 35% too low, but no tested crystal had Pa or a heavier actinide."}, "notes": ["The indices and the reflectance, at normal incidence, hold well below the gap and above the vibrations, and the polarisability is by Clausius and Mossotti's relation. A single permittivity is a mean over directions, and the single index and the reflectance follow from the mean electronic permittivity. The principal indices are listed lowest first, and the birefringence is their spread.", "Tensors have x along a and y in the plane of a and b, and a Born tensor is that of the atom at its site's listed position, with a row for each direction of the field. An element's sites are numbered in the structure's order.", "The structure's stability wasn't tested in HSE06.", "The values leave out spin–orbit coupling.", "The remaining notes are on the crystal's structure and ground state.", "Where empty 5f levels set the gap, that in r²SCAN can be far narrower than a hybrid functional's, and we haven't tested it against measurement.", "With spin–orbit coupling a gap in r²SCAN is usually too narrow, so it needn't be nearer the real one than the gap without."], "structure": {"cell": {"a": 9.425, "c": 18.851}, "sites": [["Rb", "6b", 0, 0, 0], ["U", "6a", 0, 0, 0.25], ["N", "18e", 0.3096, 0, 0.25], ["O", "12c", 0, 0, 0.1563], ["O", "18e", 0.4381, 0, 0.25], ["O", "36f", 0.0302, 0.4951, 0.911]], "relaxed_in": "r²SCAN", "starting_structure": "a measured one from the Crystallography Open Database"}, "values": {"electronic_permittivity": 2.38, "refractive_index": 1.54, "principal_refractive_indices": [1.436, 1.594, 1.594], "birefringence": 0.158, "reflectance_below_the_gap": 0.046, "electronic_polarisability_Å3_per_formula_unit": 18.2, "electronic_permittivity_tensor": [[2.54, 0, 0], [0, 2.54, 0], [0, 0, 2.06]], "born_charges_e": [{"site": "Rb", "mean": 1.36, "tensor": [[1.27, 0.15, 0], [-0.15, 1.27, 0], [0, 0, 1.52]]}, {"site": "U", "mean": 4.23, "tensor": [[3.89, 0, 0], [0, 3.89, 0], [0, 0, 4.91]]}, {"site": "N", "mean": 1.98, "tensor": [[3.38, 0, 0], [0, 2.28, 0.17], [0, 0.05, 0.29]]}, {"site": "O1", "mean": -1.13, "tensor": [[-0.54, -0.03, 0], [0.03, -0.54, 0], [0, 0, -2.3]]}, {"site": "O2", "mean": -1.01, "tensor": [[-2.1, 0, 0], [0, -0.57, -0.04], [0, -0.01, -0.35]]}, {"site": "O3", "mean": -1.04, "tensor": [[-1.07, 0, -0.09], [-0.02, -1.79, 0.1], [-0.04, 0.04, -0.27]]}]}, "ground_state": {"method": "r²SCAN", "program": "dft", "energy_above_hull_meV_per_atom": 0, "magnetic_order": "none"}, "run_times": {"this_property": ["HSE06 single point (32 atoms, 9 k-points): 63 s on 16 vCPUs (AMD EPYC).", "HSE06 DFPT permittivity and Born charges with their ground state (32 atoms, 9 k-points): 3.8 min on 32 vCPUs (AMD EPYC).", "Together these used 2.3 vCPU-hours."]}}